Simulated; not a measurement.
{"formula": "Ru3Ir", "space_group": "Pmm2", "property": "Mössbauer parameters", "of": {"nucleus": "193Ir"}, "method": {"name": "r²SCAN", "program": "dft", "known_error": "These runs use's own PAW data, which differ from the ground state's."}, "notes": ["Spin–orbit coupling is left out, which can move the gradients at and beside Ir. In our tests it moved some heavy elements' by next to nothing, and Bi's in Bi₂Se₃ by over half."], "caution": "The crystal's structure or ground state is in some doubt; see the notes after the results.", "structure": {"cell": {"a": 2.711, "b": 4.287, "c": 4.7}, "sites": [["Ru", "1a", 0, 0, 0], ["Ru", "1b", 0, 0.5, 0.3311], ["Ru", "1c", 0.5, 0, 0.4965], ["Ir", "1d", 0.5, 0.5, 0.8314]], "relaxed_in": "r²SCAN", "starting_structure": "a calculated one from the Alexandria database"}, "values": {"sites": {"Ir": {"isomer_shift_mm_per_s": 0.95, "quadrupole_splitting_mm_per_s": -0.32, "Vzz_1e21_V_per_m2": -2.02, "asymmetry": 0.49, "Vzz_axis": "along b"}}}, "ground_state": {"method": "r²SCAN", "program": "dft", "energy_above_hull_meV_per_atom": 12, "magnetic_order": "none"}, "notes_on_the_results": {"notes": ["The parameters are for atoms at rest. Velocities are for the γ ray of 73 keV. The splitting has the sign of eQVzz, for the ground level's tabulated quadrupole moment Q of +751 mb (Stone, IAEA, INDC(NDS)-0833, 2021).", "By Löwdin's projections in the DFT code, Ir's d orbitals hold 7.79 electrons, and dxy + dx²−y² − (dxz + dyz)/2 − dz² is +0.03, with z along the axis of Vzz. These counts move charge from anions to cations, so they compare only between sites with like neighbours, and to about 0.03 electron. A positive imbalance makes Vzz more positive, but uneven p orbitals, which aren't counted, often outweigh it.", "The isomer shift is against Ir metal, from the density at the nucleus by a straight line that is fitted to the measured shifts of 7 sites. So few sites make the known error itself unsure, and five of them are complex ions, which we calculated in salts of our own choice.", "The remaining notes are on the crystal's structure and ground state.", "The crystal lies 12 meV per atom above another structure of this formula, one from the Materials Project in space group P6_3/mmc."]}, "run_times": {"this_property": ["r²SCAN single point with electric field gradients (4 atoms, 17,748 k-points): 43 s on 16 vCPUs (Intel Xeon).", "r²SCAN single point with electric field gradients on a coarser k-mesh as a check (4 atoms, 7,056 k-points): 2.1 min on 4 vCPUs (Intel Xeon).", "r²SCAN single point (4 atoms, 3,740 k-points): 82 s on 4 vCPUs (Intel Xeon).", "Together these used 25 vCPU-minutes."]}}